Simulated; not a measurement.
{"series": "A molecule breaks one of a surface atom's bonds (the etchant: H₂O; the proton's relay: H₂O; the surface: Si(100)-(2×1), with one H on each dimer atom; the site: 1; the bond: to *Si (a back bond); the atom's bonds to the solid: 3)", "what_changes": "the atom's end groups", "about": "These values are gathered from the members' own records, and the series may have further members that aren't given here. A pair of members is compared in the methods that have both. The methods disagree on it if two put it in opposite orders, each by more than any stated margin, and it's otherwise too close to tell if one is within that margin. Signs are counted likewise. A percentage is null where the mean size is within the margin. Agreement between methods doesn't show that they're right.", "quantities": [{"quantity": "the barrier from the lowest earlier minimum on the surface to the saddle, in eV", "methods_and_checks": ["Plane-wave PAW DFT on slabs in the DFT code, with no zero-point terms. A learned potential proposed the structures, r²SCAN+rVV10 converged them, and any other method is a single point on those. Where 17 saddles from the same search were set against experiments, mostly for small molecules on silicon and metals, r²SCAN+rVV10's energy from the gas was off by 0.38 eV on average (70% of their mean size), and too low in 16. Against seven measured activation energies of eliminations from silanes, halodisilanes and germanes in the gas, r²SCAN+rVV10 with zero-point terms was off by 0.18 eV on average (8%), and missed our mark on the changes between like reactions (0.28 eV off, or about 100% of their mean size). On those molecules ωB97M-V (7%) and CCSD(T) (5%) met our marks. The highest step of one atom's removal didn't predict the measured activation energies of eight whole etches of Si and SiO₂, and missed our mark. Three of those, all by halogens or their atoms, had a stage for which no path to a stable product was found, and the other five were off by 0.8 eV on average (about 80%). RPBE has no dispersion term, so can put a state that dispersion binds, as it does a large adsorbed molecule, far too high. The methods' agreement is therefore also counted without it. A value “on a cluster” is a hybrid's on the slab, corrected to the named method on a cluster that is cut from it, and so isn't independent of that hybrid's."], "members": [{"member": "(OH)", "note": "Its own record lists a doubt.", "r²SCAN+rVV10": 1.66, "CCSD(T) on a cluster": 2.0, "HSE06-D3(BJ)": 1.76, "rev-vdW-DF2": 1.63, "RPBE": 1.87, "ωB97M-V": 1.89}, {"member": "H", "note": "Its own record lists a doubt.", "r²SCAN+rVV10": 1.62, "CCSD(T) on a cluster": 2.02, "HSE06-D3(BJ)": 1.69, "rev-vdW-DF2": 1.54, "RPBE": 1.72, "ωB97M-V": 1.91}], "agreement": {"margin": 0.03, "all methods but CCSD(T) on a cluster and RPBE": {"on_each_member's_sign": {"agree": 2, "disagree": 0}, "on_each_pair's_order": {"agree": 0, "disagree": 0, "too_close_to_tell": 1}}, "all methods": {"on_each_member's_sign": {"agree": 2, "disagree": 0}, "on_each_pair's_order": {"agree": 0, "disagree": 0, "too_close_to_tell": 1}}, "HSE06-D3(BJ) against r²SCAN+rVV10": {"on_each_member's_sign": {"agree": 2, "disagree": 0}, "on_each_pair's_order": {"agree": 1, "disagree": 0}, "mean_difference": 0.085, "mean_absolute_difference_as_percent_of_the_mean_size": 5.2, "mean_absolute_difference_in_changes_between_members_as_percent_of_their_mean_size": 75.0}, "rev-vdW-DF2 against r²SCAN+rVV10": {"on_each_member's_sign": {"agree": 2, "disagree": 0}, "on_each_pair's_order": {"agree": 1, "disagree": 0}, "mean_difference": -0.055, "mean_absolute_difference_as_percent_of_the_mean_size": 3.4, "mean_absolute_difference_in_changes_between_members_as_percent_of_their_mean_size": 125.0}, "ωB97M-V against r²SCAN+rVV10": {"on_each_member's_sign": {"agree": 2, "disagree": 0}, "on_each_pair's_order": {"agree": 0, "disagree": 0, "too_close_to_tell": 1}, "mean_difference": 0.26, "mean_absolute_difference_as_percent_of_the_mean_size": 15.9, "mean_absolute_difference_in_changes_between_members_as_percent_of_their_mean_size": 150.0}, "CCSD(T) on a cluster against r²SCAN+rVV10": {"on_each_member's_sign": {"agree": 2, "disagree": 0}, "on_each_pair's_order": {"agree": 0, "disagree": 0, "too_close_to_tell": 1}, "mean_difference": 0.37, "mean_absolute_difference_as_percent_of_the_mean_size": 22.6, "mean_absolute_difference_in_changes_between_members_as_percent_of_their_mean_size": 150.0}, "RPBE against r²SCAN+rVV10": {"on_each_member's_sign": {"agree": 2, "disagree": 0}, "on_each_pair's_order": {"agree": 1, "disagree": 0}, "mean_difference": 0.155, "mean_absolute_difference_as_percent_of_the_mean_size": 9.5, "mean_absolute_difference_in_changes_between_members_as_percent_of_their_mean_size": 275.0}}}, {"quantity": "the largest rise on the whole way from the reactants to the products, any desorption included, in eV", "methods_and_checks": ["Plane-wave PAW DFT on slabs in the DFT code, with no zero-point terms. A learned potential proposed the structures, r²SCAN+rVV10 converged them, and any other method is a single point on those. Where 17 saddles from the same search were set against experiments, mostly for small molecules on silicon and metals, r²SCAN+rVV10's energy from the gas was off by 0.38 eV on average (70% of their mean size), and too low in 16. Against seven measured activation energies of eliminations from silanes, halodisilanes and germanes in the gas, r²SCAN+rVV10 with zero-point terms was off by 0.18 eV on average (8%), and missed our mark on the changes between like reactions (0.28 eV off, or about 100% of their mean size). On those molecules ωB97M-V (7%) and CCSD(T) (5%) met our marks. The highest step of one atom's removal didn't predict the measured activation energies of eight whole etches of Si and SiO₂, and missed our mark. Three of those, all by halogens or their atoms, had a stage for which no path to a stable product was found, and the other five were off by 0.8 eV on average (about 80%). RPBE has no dispersion term, so can put a state that dispersion binds, as it does a large adsorbed molecule, far too high. The methods' agreement is therefore also counted without it. A value “on a cluster” is a hybrid's on the slab, corrected to the named method on a cluster that is cut from it, and so isn't independent of that hybrid's."], "members": [{"member": "(OH)", "note": "Its own record lists a doubt.", "r²SCAN+rVV10": 1.66, "CCSD(T) on a cluster": 2.0, "HSE06-D3(BJ)": 1.76, "rev-vdW-DF2": 1.63, "RPBE": 1.87, "ωB97M-V": 1.89}, {"member": "H", "note": "Its own record lists a doubt.", "r²SCAN+rVV10": 1.62, "CCSD(T) on a cluster": 2.02, "HSE06-D3(BJ)": 1.69, "rev-vdW-DF2": 1.54, "RPBE": 1.85, "ωB97M-V": 1.91}], "agreement": {"margin": 0.03, "all methods but CCSD(T) on a cluster and RPBE": {"on_each_member's_sign": {"agree": 2, "disagree": 0}, "on_each_pair's_order": {"agree": 0, "disagree": 0, "too_close_to_tell": 1}}, "all methods": {"on_each_member's_sign": {"agree": 2, "disagree": 0}, "on_each_pair's_order": {"agree": 0, "disagree": 0, "too_close_to_tell": 1}}, "HSE06-D3(BJ) against r²SCAN+rVV10": {"on_each_member's_sign": {"agree": 2, "disagree": 0}, "on_each_pair's_order": {"agree": 1, "disagree": 0}, "mean_difference": 0.085, "mean_absolute_difference_as_percent_of_the_mean_size": 5.2, "mean_absolute_difference_in_changes_between_members_as_percent_of_their_mean_size": 75.0}, "rev-vdW-DF2 against r²SCAN+rVV10": {"on_each_member's_sign": {"agree": 2, "disagree": 0}, "on_each_pair's_order": {"agree": 1, "disagree": 0}, "mean_difference": -0.055, "mean_absolute_difference_as_percent_of_the_mean_size": 3.4, "mean_absolute_difference_in_changes_between_members_as_percent_of_their_mean_size": 125.0}, "ωB97M-V against r²SCAN+rVV10": {"on_each_member's_sign": {"agree": 2, "disagree": 0}, "on_each_pair's_order": {"agree": 0, "disagree": 0, "too_close_to_tell": 1}, "mean_difference": 0.26, "mean_absolute_difference_as_percent_of_the_mean_size": 15.9, "mean_absolute_difference_in_changes_between_members_as_percent_of_their_mean_size": 150.0}, "CCSD(T) on a cluster against r²SCAN+rVV10": {"on_each_member's_sign": {"agree": 2, "disagree": 0}, "on_each_pair's_order": {"agree": 0, "disagree": 0, "too_close_to_tell": 1}, "mean_difference": 0.37, "mean_absolute_difference_as_percent_of_the_mean_size": 22.6, "mean_absolute_difference_in_changes_between_members_as_percent_of_their_mean_size": 150.0}, "RPBE against r²SCAN+rVV10": {"on_each_member's_sign": {"agree": 2, "disagree": 0}, "on_each_pair's_order": {"agree": 0, "disagree": 0, "too_close_to_tell": 1}, "mean_difference": 0.22, "mean_absolute_difference_as_percent_of_the_mean_size": 13.4, "mean_absolute_difference_in_changes_between_members_as_percent_of_their_mean_size": 50.0}}}, {"quantity": "the saddle's energy from the gas, in eV", "methods_and_checks": ["Plane-wave PAW DFT on slabs in the DFT code, with no zero-point terms. A learned potential proposed the structures, r²SCAN+rVV10 converged them, and any other method is a single point on those. Where 17 saddles from the same search were set against experiments, mostly for small molecules on silicon and metals, r²SCAN+rVV10's energy from the gas was off by 0.38 eV on average (70% of their mean size), and too low in 16. Against seven measured activation energies of eliminations from silanes, halodisilanes and germanes in the gas, r²SCAN+rVV10 with zero-point terms was off by 0.18 eV on average (8%), and missed our mark on the changes between like reactions (0.28 eV off, or about 100% of their mean size). On those molecules ωB97M-V (7%) and CCSD(T) (5%) met our marks. The highest step of one atom's removal didn't predict the measured activation energies of eight whole etches of Si and SiO₂, and missed our mark. Three of those, all by halogens or their atoms, had a stage for which no path to a stable product was found, and the other five were off by 0.8 eV on average (about 80%). RPBE has no dispersion term, so can put a state that dispersion binds, as it does a large adsorbed molecule, far too high. The methods' agreement is therefore also counted without it. A value “on a cluster” is a hybrid's on the slab, corrected to the named method on a cluster that is cut from it, and so isn't independent of that hybrid's."], "members": [{"member": "(OH)", "note": "Its own record lists a doubt.", "r²SCAN+rVV10": 0.69, "CCSD(T) on a cluster": 1.1, "HSE06-D3(BJ)": 0.87, "rev-vdW-DF2": 0.76, "RPBE": 1.72, "ωB97M-V": 0.96}, {"member": "H", "note": "Its own record lists a doubt.", "r²SCAN+rVV10": 0.96, "CCSD(T) on a cluster": 1.38, "HSE06-D3(BJ)": 1.1, "rev-vdW-DF2": 0.99, "RPBE": 1.85, "ωB97M-V": 1.23}], "agreement": {"margin": 0.03, "all methods but CCSD(T) on a cluster and RPBE": {"on_each_member's_sign": {"agree": 2, "disagree": 0}, "on_each_pair's_order": {"agree": 1, "disagree": 0}}, "all methods": {"on_each_member's_sign": {"agree": 2, "disagree": 0}, "on_each_pair's_order": {"agree": 1, "disagree": 0}}, "HSE06-D3(BJ) against r²SCAN+rVV10": {"on_each_member's_sign": {"agree": 2, "disagree": 0}, "on_each_pair's_order": {"agree": 1, "disagree": 0}, "mean_difference": 0.16, "mean_absolute_difference_as_percent_of_the_mean_size": 19.4, "mean_absolute_difference_in_changes_between_members_as_percent_of_their_mean_size": 14.8}, "rev-vdW-DF2 against r²SCAN+rVV10": {"on_each_member's_sign": {"agree": 2, "disagree": 0}, "on_each_pair's_order": {"agree": 1, "disagree": 0}, "mean_difference": 0.05, "mean_absolute_difference_as_percent_of_the_mean_size": 6.1, "mean_absolute_difference_in_changes_between_members_as_percent_of_their_mean_size": 14.8}, "ωB97M-V against r²SCAN+rVV10": {"on_each_member's_sign": {"agree": 2, "disagree": 0}, "on_each_pair's_order": {"agree": 1, "disagree": 0}, "mean_difference": 0.27, "mean_absolute_difference_as_percent_of_the_mean_size": 32.7, "mean_absolute_difference_in_changes_between_members_as_percent_of_their_mean_size": 0.0}, "CCSD(T) on a cluster against r²SCAN+rVV10": {"on_each_member's_sign": {"agree": 2, "disagree": 0}, "on_each_pair's_order": {"agree": 1, "disagree": 0}, "mean_difference": 0.415, "mean_absolute_difference_as_percent_of_the_mean_size": 50.3, "mean_absolute_difference_in_changes_between_members_as_percent_of_their_mean_size": 3.7}, "RPBE against r²SCAN+rVV10": {"on_each_member's_sign": {"agree": 2, "disagree": 0}, "on_each_pair's_order": {"agree": 1, "disagree": 0}, "mean_difference": 0.96, "mean_absolute_difference_as_percent_of_the_mean_size": 116.4, "mean_absolute_difference_in_changes_between_members_as_percent_of_their_mean_size": 51.9}}}, {"quantity": "the adsorption energy, in eV", "methods_and_checks": ["Plane-wave PAW DFT on slabs in the DFT code, with no zero-point terms. A learned potential proposed the structures, r²SCAN+rVV10 converged them, and any other method is a single point on those. Where 17 saddles from the same search were set against experiments, mostly for small molecules on silicon and metals, r²SCAN+rVV10's energy from the gas was off by 0.38 eV on average (70% of their mean size), and too low in 16. Against seven measured activation energies of eliminations from silanes, halodisilanes and germanes in the gas, r²SCAN+rVV10 with zero-point terms was off by 0.18 eV on average (8%), and missed our mark on the changes between like reactions (0.28 eV off, or about 100% of their mean size). On those molecules ωB97M-V (7%) and CCSD(T) (5%) met our marks. The highest step of one atom's removal didn't predict the measured activation energies of eight whole etches of Si and SiO₂, and missed our mark. Three of those, all by halogens or their atoms, had a stage for which no path to a stable product was found, and the other five were off by 0.8 eV on average (about 80%). RPBE has no dispersion term, so can put a state that dispersion binds, as it does a large adsorbed molecule, far too high. The methods' agreement is therefore also counted without it. A value “on a cluster” is a hybrid's on the slab, corrected to the named method on a cluster that is cut from it, and so isn't independent of that hybrid's."], "members": [{"member": "(OH)", "note": "Its own record lists a doubt.", "r²SCAN+rVV10": -0.97, "CCSD(T) on a cluster": -0.9, "HSE06-D3(BJ)": -0.89, "rev-vdW-DF2": -0.87, "RPBE": -0.15, "ωB97M-V": -0.93}, {"member": "H", "note": "Its own record lists a doubt.", "r²SCAN+rVV10": -0.66, "CCSD(T) on a cluster": -0.63, "HSE06-D3(BJ)": -0.59, "rev-vdW-DF2": -0.56, "RPBE": 0.13, "ωB97M-V": -0.68}], "agreement": {"margin": 0.03, "all methods but CCSD(T) on a cluster and RPBE": {"on_each_member's_sign": {"agree": 2, "disagree": 0}, "on_each_pair's_order": {"agree": 1, "disagree": 0}}, "all methods": {"on_each_member's_sign": {"agree": 1, "disagree": 1}, "on_each_pair's_order": {"agree": 1, "disagree": 0}}, "HSE06-D3(BJ) against r²SCAN+rVV10": {"on_each_member's_sign": {"agree": 2, "disagree": 0}, "on_each_pair's_order": {"agree": 1, "disagree": 0}, "mean_difference": 0.075, "mean_absolute_difference_as_percent_of_the_mean_size": 9.2, "mean_absolute_difference_in_changes_between_members_as_percent_of_their_mean_size": 3.2}, "rev-vdW-DF2 against r²SCAN+rVV10": {"on_each_member's_sign": {"agree": 2, "disagree": 0}, "on_each_pair's_order": {"agree": 1, "disagree": 0}, "mean_difference": 0.1, "mean_absolute_difference_as_percent_of_the_mean_size": 12.3, "mean_absolute_difference_in_changes_between_members_as_percent_of_their_mean_size": 0.0}, "ωB97M-V against r²SCAN+rVV10": {"on_each_member's_sign": {"agree": 2, "disagree": 0}, "on_each_pair's_order": {"agree": 1, "disagree": 0}, "mean_difference": 0.01, "mean_absolute_difference_as_percent_of_the_mean_size": 3.7, "mean_absolute_difference_in_changes_between_members_as_percent_of_their_mean_size": 19.4}, "CCSD(T) on a cluster against r²SCAN+rVV10": {"on_each_member's_sign": {"agree": 2, "disagree": 0}, "on_each_pair's_order": {"agree": 1, "disagree": 0}, "mean_difference": 0.05, "mean_absolute_difference_as_percent_of_the_mean_size": 6.1, "mean_absolute_difference_in_changes_between_members_as_percent_of_their_mean_size": 12.9}, "RPBE against r²SCAN+rVV10": {"on_each_member's_sign": {"agree": 1, "disagree": 1}, "on_each_pair's_order": {"agree": 1, "disagree": 0}, "mean_difference": 0.805, "mean_absolute_difference_as_percent_of_the_mean_size": 98.8, "mean_absolute_difference_in_changes_between_members_as_percent_of_their_mean_size": 9.7}}}, {"quantity": "the reaction energy, in eV", "methods_and_checks": ["Plane-wave PAW DFT on slabs in the DFT code, with no zero-point terms. A learned potential proposed the structures, r²SCAN+rVV10 converged them, and any other method is a single point on those. Where 17 saddles from the same search were set against experiments, mostly for small molecules on silicon and metals, r²SCAN+rVV10's energy from the gas was off by 0.38 eV on average (70% of their mean size), and too low in 16. Against seven measured activation energies of eliminations from silanes, halodisilanes and germanes in the gas, r²SCAN+rVV10 with zero-point terms was off by 0.18 eV on average (8%), and missed our mark on the changes between like reactions (0.28 eV off, or about 100% of their mean size). On those molecules ωB97M-V (7%) and CCSD(T) (5%) met our marks. The highest step of one atom's removal didn't predict the measured activation energies of eight whole etches of Si and SiO₂, and missed our mark. Three of those, all by halogens or their atoms, had a stage for which no path to a stable product was found, and the other five were off by 0.8 eV on average (about 80%). RPBE has no dispersion term, so can put a state that dispersion binds, as it does a large adsorbed molecule, far too high. The methods' agreement is therefore also counted without it. A value “on a cluster” is a hybrid's on the slab, corrected to the named method on a cluster that is cut from it, and so isn't independent of that hybrid's."], "members": [{"member": "(OH)", "note": "Its own record lists a doubt. It's to the lowest product found. The path's own is -0.38 eV in r²SCAN+rVV10.", "r²SCAN+rVV10": -0.43, "CCSD(T) on a cluster": -0.37, "HSE06-D3(BJ)": -0.25, "rev-vdW-DF2": -0.33, "RPBE": 0.17, "ωB97M-V": -0.46}, {"member": "H", "note": "Its own record lists a doubt. It's to the lowest product found. The path's own is -0.06 eV in r²SCAN+rVV10. ", "r²SCAN+rVV10": -0.14, "CCSD(T) on a cluster": -0.1, "HSE06-D3(BJ)": 0.0, "rev-vdW-DF2": -0.09, "RPBE": 0.36, "ωB97M-V": -0.2}], "agreement": {"margin": 0.03, "all methods but CCSD(T) on a cluster and RPBE": {"on_each_member's_sign": {"agree": 1, "disagree": 0, "too_close_to_tell": 1}, "on_each_pair's_order": {"agree": 1, "disagree": 0}}, "all methods": {"on_each_member's_sign": {"agree": 0, "disagree": 2}, "on_each_pair's_order": {"agree": 1, "disagree": 0}}, "HSE06-D3(BJ) against r²SCAN+rVV10": {"on_each_member's_sign": {"agree": 1, "disagree": 0, "too_close_to_tell": 1}, "on_each_pair's_order": {"agree": 1, "disagree": 0}, "mean_difference": 0.16, "mean_absolute_difference_as_percent_of_the_mean_size": 56.1, "mean_absolute_difference_in_changes_between_members_as_percent_of_their_mean_size": 13.8}, "rev-vdW-DF2 against r²SCAN+rVV10": {"on_each_member's_sign": {"agree": 2, "disagree": 0}, "on_each_pair's_order": {"agree": 1, "disagree": 0}, "mean_difference": 0.075, "mean_absolute_difference_as_percent_of_the_mean_size": 26.3, "mean_absolute_difference_in_changes_between_members_as_percent_of_their_mean_size": 17.2}, "ωB97M-V against r²SCAN+rVV10": {"on_each_member's_sign": {"agree": 2, "disagree": 0}, "on_each_pair's_order": {"agree": 1, "disagree": 0}, "mean_difference": -0.045, "mean_absolute_difference_as_percent_of_the_mean_size": 15.8, "mean_absolute_difference_in_changes_between_members_as_percent_of_their_mean_size": 10.3}, "CCSD(T) on a cluster against r²SCAN+rVV10": {"on_each_member's_sign": {"agree": 2, "disagree": 0}, "on_each_pair's_order": {"agree": 1, "disagree": 0}, "mean_difference": 0.05, "mean_absolute_difference_as_percent_of_the_mean_size": 17.5, "mean_absolute_difference_in_changes_between_members_as_percent_of_their_mean_size": 6.9}, "RPBE against r²SCAN+rVV10": {"on_each_member's_sign": {"agree": 0, "disagree": 2}, "on_each_pair's_order": {"agree": 1, "disagree": 0}, "mean_difference": 0.55, "mean_absolute_difference_as_percent_of_the_mean_size": 193.0, "mean_absolute_difference_in_changes_between_members_as_percent_of_their_mean_size": 34.5}}}]}